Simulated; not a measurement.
{"formula": "NaTl2IrCl6", "space_group": "Fm-3m", "property": "band gap", "method": {"name": "HSE06, without phonons or spin–orbit coupling, but for the values that name the coupling", "program": "dft", "known_error": "We have no test on such crystals, and in our tests on nine compounds of Pd, Pt or Ir without moments, none an oxide, fluoride or chloride, HSE06 missed the measured gap by 0.3 eV on average, either way."}, "notes": ["If this gap lies between the filled and the empty d levels of Ir, excitations within that shell can absorb light far below it.", "HSE06's band edges were sought on its k-mesh, at points where the ground state's bands lie at or near their edges, and where its own levels pointed to a narrower gap. So a place that symmetry doesn't fix is usually taken from those bands, and is only rough.", "The change that spin–orbit coupling makes to the gap is from HSE06 made self-consistent with it.", "In our tests on five halides of Tl or Pb, HSE06's gap with the coupling was 0.4 to 1.0 eV narrower than the measured one.", "Coordinates of k are in the reciprocal axes of the conventional cell."], "values": {"band_gap_eV": 3.11, "gap_type": "indirect, but nearly direct", "valence_top_at": "near k = (1, 0.32, 0.09)", "conduction_bottom_at": "X", "least_direct_gap_eV": 3.14, "least_direct_gap_at": "X", "band_gap_with_spin_orbit_eV": 2.89, "gap_type_with_spin_orbit": "direct, or nearly so", "least_direct_gap_with_spin_orbit_eV": 2.89}, "structure": {"cell": {"a": 9.962}, "sites": [["Na", "4a", 0, 0, 0], ["Tl", "8c", 0.25, 0.25, 0.25], ["Ir", "4b", 0.5, 0.5, 0.5], ["Cl", "24e", 0.2653, 0, 0]], "relaxed_in": "r²SCAN+rVV10", "starting_structure": "a calculated one from the Alexandria database"}, "ground_state": {"method": "r²SCAN+rVV10", "program": "dft", "energy_above_hull_meV_per_atom": 22, "band_gap_eV": 1.97, "band_gap_with_spin_orbit_eV": 1.75, "magnetic_order": "none"}, "notes_on_the_results": {"notes": ["At their nearest, the two edges' k-points lie 0.21 Å⁻¹ apart."]}, "run_times": {"this_property": ["HSE06 single point with band energies, 2 runs (10 atoms, bands at 1 k-point): 10 s (16 k-points) and 15 s (4×4×4 k-mesh) on 16 vCPUs (Intel Xeon).", "HSE06+SOC single point with band energies (10 atoms, 16 k-points, bands at 1 k-point): 49 s on 16 vCPUs (Intel Xeon).", "Together these used 20 vCPU-minutes."]}}